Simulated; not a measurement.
{"formula": "Cs2LiScBi2", "space_group": "Ibam", "property": "refractive index and optical absorption", "method": {"name": "r²SCAN+rVV10 by independent particles, moved to HSE06's gap, without excitons, local fields, phonons or spin–orbit coupling", "program": "dft", "known_error": "In our tests on 54 crystals with direct gaps over 1.2 eV, it missed the refractive index measured below the gap by 3% on average, while Abbe numbers were about a quarter too high, and absorption near the edge was often only half the measured."}, "notes": ["If p, d or f levels of Bi form a band edge, spin–orbit coupling mixes them, which can brighten a weak or forbidden transition, though not one that parity forbids, and can shrink the spread between polarisations.", "The onsets share the error of HSE06's gap. In our tests on 56 compounds of Tl, Pb or Bi, HSE06 without spin–orbit coupling missed the measured gap by 0.5 eV on average, and was usually too wide.", "Coordinates of k are in the reciprocal axes of the conventional cell.", "The remaining notes are on the crystal's structure and ground state.", "With spin–orbit coupling a gap in r²SCAN+rVV10 is usually too narrow, so it needn't be nearer the real one than the gap without."], "caution": "Some of these results are doubtful; see the notes after them.", "values": {"refractive_index_at_long_wavelengths": 2.71, "electronic_permittivity": 7.34, "refractive_index_at_589_nm": 3.34, "refractive_index_at_589_nm_by_polarisation": {"along a": 3.42, "along b": 3.16, "along c": 3.47}, "birefringence_at_long_wavelengths": 0.266, "birefringence_at_589_nm": 0.312, "abbe_number": null, "onset_of_direct_absorption_at_1_per_μm_eV": 1.74, "onset_above_band_gap_eV": 0.3, "onset_of_direct_absorption_at_10_per_μm_eV": 2.21, "direct_absorption_at_589_nm_per_μm": 6.1, "efficiency_of_an_ideal_solar_cell_0.5_μm_thick_by_direct_absorption_percent": 25.1}, "structure": {"cell": {"a": 7.259, "b": 17.341, "c": 7.276}, "sites": [["Cs", "8j", 0.2233, 0.1783, 0], ["Li", "4a", 0, 0, 0.25], ["Sc", "4b", 0.5, 0, 0.25], ["Bi", "8j", 0.2371, 0.4123, 0]], "relaxed_in": "r²SCAN+rVV10", "starting_structure": "a calculated one from the Alexandria database"}, "ground_state": {"method": "r²SCAN+rVV10", "program": "dft", "energy_above_hull_meV_per_atom": 0, "magnetic_order": "none"}, "notes_on_the_results": {"notes": ["Every transition is moved up by 0.34 eV, which makes the least direct gap 1.45 eV, as in HSE06. That is also its band gap, to within 0.02 eV.", "The transition across r²SCAN+rVV10's least direct gap, at a point near k = (0.5, 0, 0), is weak: its Kane energy 2|p|²/m is 0.09 eV, as a mean over polarisations (0.00 along a, 0.27 along b and 0.00 along c). The first transition at that point whose mean Kane energy is 1 eV or more lies 0.31 eV higher.", "Some polarisation reaches 1 per μm at 1.50 eV, and each has done so by 2.03 eV. But they don't all reach it at once until 2.20 eV. By axis, it is first reached at 2.02 eV along a, 1.50 eV along b and 1.73 eV along c.", "Up to 8 eV, the mean ε₂, smoothed by 0.1 eV, has peaks of 8.8 at 3.2 eV, 8.8 at 4.0 eV and 9.2 at 4.8 eV.", "Light of 589 nm lies above the direct gap, so the index there is the real part of a complex one, which we haven't tested and which can change fast with the wavelength. The mean index rises by 0.2487 from 656 to 486 nm, for an Abbe number of 9.4, which doesn't count, since the crystal absorbs at or near those wavelengths.", "Sunlight (AM1.5G) offers 31.4 mA/cm² above the band gap of 1.44 eV, of which a film 500 nm thick on a mirror, with no reflection at its front, absorbs 24.0. With only the radiative loss of a perfect absorber with that gap, a film's efficiency would be 25.1%.", "Spin–orbit coupling, which is left out, narrows the least direct gap by 0.14 eV, and may move the onsets by as much.", "The remaining notes are on the crystal's structure and ground state.", "Spin–orbit coupling narrows the gap in r²SCAN+rVV10 little, if at all. In our tests on such compounds of Pb, Bi or Po, that gap was typically 20 to 30% narrower than HSE06's, which may itself be too wide."]}, "run_times": {"this_property": ["HSE06 single point with band energies (12 atoms, 32 k-points, bands at 4 k-points): 39 s on 16 vCPUs (Intel Xeon).", "r²SCAN+rVV10 single point with independent-particle optics (12 atoms, 36 k-points, 18-point k-mesh for the optics, 149 bands, k·p interpolation between the k-points): 45 s on 4 vCPUs (Intel Xeon).", "r²SCAN+rVV10 single point with independent-particle optics (12 atoms, 36 k-points, 1 k-point for the optics, 32 empty bands): 85 s on 4 vCPUs (Intel Xeon).", "Together these used 19 vCPU-minutes."]}}